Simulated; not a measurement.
{"material": "amorphous Ge₃₅Sb₁₄Se₅₁", "family": "infrared chalcogenide glasses", "design": {"base": "Se", "second": "Ge", "second_percent": 35, "third": "Sb", "third_percent": 14, "fourth": null, "fourth_percent": 0}, "nominal_atomic_percent": {"Ge": 35.0, "Sb": 14.0, "Se": 51.0}, "method": "A learned potential (a NEP) cooled 6 melts of about 100 atoms (starting temperature 1200 K) at 0.7 K/ps, under 0.3 GPa, and another, PET-MAD, annealed them. r²SCAN+rVV10 then relaxed each glass's atoms and volume at 0 K. The melts were cooled under a load, which was chosen to bring six trial glasses near their measured densities. So fast a quench leaves more disorder than a real glass has, and the composition may really crystallise or unmix. VASP then calculated the cells in r²SCAN+rVV10 at one k-point, without spin. A learned potential proposes how the ions follow a strain or a field, and directions in which it slides are pinned. That can leave one cell's modulus a fifth too high. The moduli are Voigt's averages, an upper bound. Neighbours are counted within 0.4 Å of the sum of their covalent radii but not across four-membered rings, and their means are over the atoms. The mean bond length averages each kind of bond's median. The formation energy is from the elements' crystals and molecules, with no correction. The electrons' responses are plain r²SCAN's. The spectrum is of independent electrons on a finer mesh, with the empty bands raised by HSE06's shift. Tauc's line is fitted where α is 100,000 to 400,000 per cm. The index is at 1550 nm, from that spectrum alone. The index leaves out the defects' absorption, below the Tauc gap or under 0.25 eV in r²SCAN. A nearly gapless cell's index can be a fifth from the others'.", "check_against_measurements": {"summary": "Against measurements on chalcogenide films and glasses, this method's mean error, and its root-mean-square error in a change, were: density 3% low and 4% (32 cases, and 1 with no value); Young's modulus 14% low and 20% (32 cases); index 7% high and 11% (18 cases); dielectric constant κ 4% high and 24% (8 cases, and 2 with no value); Tauc gap 22% low and 29% (27 cases). Over amorphous materials of all sorts, they were 1% high and 2% for 50 bond lengths, and 1% high and 13% for 53 coordination numbers. Between like materials the Tauc gap did no better than predicting no change. There were too few cases to judge dielectric constant κ. No formation energy or thermal conductivity was compared.", "properties": {"density": {"bar": "met", "least_change_taken_as_resolved": "10%"}, "Young's modulus": {"bar": "missed, with an error in a change of 20%, against a bar of 13% and 44% for predicting no change", "least_change_taken_as_resolved": "22%"}, "refractive index": {"bar": "missed, with an error in a change of 11%, against a bar of 3.5% and 22% for predicting no change", "least_change_taken_as_resolved": "13%"}, "mean bond length": {"bar": "missed, with an error in a change of 2.7% among films, against a bar of 2% and 22% for predicting no change", "least_change_taken_as_resolved": "4%"}, "mean coordination number": {"bar": "missed, with an error in a change of 13% (15% among films), against a bar of 10% and 69% for predicting no change", "least_change_taken_as_resolved": "17%"}}, "failed": {"Tauc gap, between like materials": "an error in a change of 29%, against a bar of 9% and 24% for predicting no change"}}, "remarks": ["Tauc's line is fitted to the cells' mean r²SCAN spectrum of independent electrons, raised by that much, where α is 100,000 to 400,000 cm⁻¹."], "density_g_per_cm3": {"mean": 4.874, "standard_error": 0.042, "cells": 6}, "youngs_modulus_gpa": {"mean": 25.406, "standard_error": 1.195, "cells": 6}, "refractive_index": {"mean": 3.475, "standard_error": 0.056, "cells": 4}, "static_dielectric_constant": {"mean": 18.374, "standard_error": 1.734, "cells": 3}, "tauc_gap_ev": {"mean": 0.926, "standard_error": 0.062, "cells": 4}, "mean_coordination": {"mean": 2.897, "standard_error": 0.016, "cells": 6}, "mean_bond_length_angstrom": {"mean": 2.524, "standard_error": 0.013, "cells": 6}, "formation_energy_ev_per_atom": {"mean": -0.124, "standard_error": 0.002, "cells": 6}, "neighbours": {"Ge": {"Ge": {"number": 0.8, "median_distance_angstrom": 2.537}, "Sb": {"number": 0.257, "median_distance_angstrom": 2.732}, "Se": {"number": 2.576, "median_distance_angstrom": 2.446}}, "Sb": {"Ge": {"number": 0.643, "median_distance_angstrom": 2.732}, "Sb": {"number": 0.667, "median_distance_angstrom": 2.934}, "Se": {"number": 1.929, "median_distance_angstrom": 2.636}}, "Se": {"Ge": {"number": 1.768, "median_distance_angstrom": 2.446}, "Sb": {"number": 0.529, "median_distance_angstrom": 2.636}}}, "spectrum": {"note": "Near and below the gap it includes the defect states that so fast a quench leaves.", "photon_energy_ev": [0.4, 0.9, 1.4, 1.9, 2.4, 2.9, 3.4, 3.9], "epsilon_2": [0.0, 0.741, 3.439, 5.828, 8.123, 9.907, 10.962, 11.61]}, "notes_on_the_results": {"remarks": ["Cell 2 gave no response to a field. Its ε∞ was very uneven or far too large, as a level in the gap can make it, and is left out.", "HSE06's highest filled and lowest empty levels at Γ, which may be a defect's, lie 1.00, 0.95, 1.08, 1.16 eV apart in the cells. It puts the six levels on each side of the gap 0.36 eV further apart, on average, than r²SCAN does.", "The cells' own indices are 3.345, 3.578, 3.556, 3.417, and those cells' mean density is 4.829 g/cm³."]}, "run_times": ["melt and quench on a learned NEP in LAMMPS, and an anneal on PET-MAD-S 1.6, 6 runs (100 atoms): 709 to 1,558 s each on 4 vCPUs (AMD EPYC, Intel Xeon).", "r²SCAN+rVV10 relaxation in VASP, 6 runs (100 atoms): 361 to 1,157 s each on 16 vCPUs (AMD EPYC, Intel Xeon).", "r²SCAN response to a field in VASP, 4 runs (100 atoms): 1,223 to 2,411 s each on 16 vCPUs (AMD EPYC, Intel Xeon).", "r²SCAN+rVV10 force constants in VASP, 4 runs (100 atoms): 436 to 1,068 s each on 16 vCPUs (AMD EPYC, Intel Xeon).", "r²SCAN+rVV10 elastic constants in VASP, 6 runs (100 atoms): 598 to 1,252 s each on 16 vCPUs (AMD EPYC, Intel Xeon).", "HSE06 levels in VASP, 4 runs (100 atoms): 129 to 247 s each on 16 vCPUs (AMD EPYC, Intel Xeon).", "r²SCAN optical spectrum in VASP, 4 runs (100 atoms): 322 to 599 s each on 16 vCPUs (AMD EPYC, Intel Xeon)."]}